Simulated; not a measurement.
{"formula": "Ti2Ta3Ru", "space_group": "P6_3/mmc", "property": "relaxed structure and formation energy", "method": {"name": "r²SCAN", "program": "dft", "known_error": "On alloys and other crystals with few anions or none in our tests, it missed measured formation enthalpies by 0.05 eV per atom and volumes by 1.5% on average. Its competing phases and elements may have used any of our builds. Put on one zero, their energies agreed within 0.13 meV per atom in nine of ten, but about one magnetic run in fifty ended in another state."}, "notes": ["A learned potential took the relaxation's first steps, and DFT finished it. No distortion of lower symmetry was looked for, except any that an order of spins or orbitals brings, so the crystal may be unstable against one.", "The values with spin–orbit coupling rest on a further run, with no atom moved. All the others leave it out.", "The hull is built from a list of measured and predicted phases of these elements, in the same method. Most of those were relaxed by a learned potential and then loosely by DFT, which in a few left the potential's cell as it was.", "In our tests the cohesive energies of 22 transition metals missed by 0.4 eV per atom on average, and a compound carries its elements' errors in proportion.", "The states at the Fermi level are averaged over about 0.1 eV.", "The formation energy is relative to ω-Ti (lower in r²SCAN than its usual form), bcc Ta and hcp Ru.", "Our list of phases has no other structure of this formula, so none was compared."], "structure": {"cell": {"a": 5.503, "c": 8.154}, "sites": [["Ti", "4f", "1/3", "2/3", 0.0629], ["Ta", "6h", 0.8306, 0.6612, 0.25], ["Ru", "2a", 0, 0, 0]], "relaxed_in": "r²SCAN", "before_relaxation": {"source": "a guess, made by putting other elements into a known structure and scaling its cell", "space_group": "P6_3/mmc", "cell": {"a": 5.37, "c": 8.324}, "sites": [["Ti", "4f", "1/3", "2/3", 0.0598], ["Ta", "6h", 0.8312, 0.6624, 0.25], ["Ru", "2a", 0, 0, 0]]}}, "values": {"formation_energy_eV_per_atom": -0.107, "energy_above_hull_meV_per_atom": 186, "cohesive_energy_eV_per_atom": 6.7, "band_gap_eV": 0.0, "states_at_fermi_level_per_eV_per_atom": 0.41, "unenhanced_sommerfeld_coefficient_mJ_per_K2_per_mol_of_atoms": 0.98, "density_g_per_cm3": 11.49, "volume_Å3_per_atom": 17.82, "magnetic_order": "none", "formation_energy_with_spin_orbit_eV_per_atom": -0.11, "band_gap_with_spin_orbit_eV": 0.0, "states_at_fermi_level_with_spin_orbit_per_eV_per_atom": 0.43, "dimensions_of_bonding": 3, "is_polar": false, "nearest_neighbours_Å": {"Ta–Ru": 2.6, "Ti–Ta": 2.99}, "neighbours": {"Ti": "9 Ta (3 at 2.99 and 6 at 3.15 Å), 4 Ti (1 at 3.05 and 3 at 3.34 Å) and 3 Ru at 3.22 Å", "Ta": "2 Ru at 2.60 Å, 4 Ta (2 at 2.71 and 2 at 2.80 Å) and 6 Ti (2 at 2.99 and 4 at 3.15 Å) [icosahedron]", "Ru": "6 Ta at 2.60 Å and 6 Ti at 3.22 Å [distorted icosahedron]"}, "lowest_mixture_of_other_formulas": [{"formula": "Ta", "space_group": "P-42_1m", "share_of_atoms": 0.5, "formation_energy_eV_per_atom": -0.01, "lies_below_the_elements_reference": true, "structure_is_from": "the Materials Project"}, {"formula": "Ti3Ru2", "space_group": "I4/mmm", "share_of_atoms": 0.333, "formation_energy_eV_per_atom": -0.688, "structure_is_from": "our own calculations"}, {"formula": "Ti4Ru", "space_group": "R-3m", "share_of_atoms": 0.167, "formation_energy_eV_per_atom": -0.348, "structure_is_by_analogy": true}], "energy_above_that_mixture_meV_per_atom": 186}, "notes_on_the_results": {"notes": ["No lower state came from starting with parallel or opposed spins."]}, "run_times": {"relaxation_and_ground_state": ["The learned potential PET-MAD, first guess at the structure, which DFT may not use (12 atoms): 12 s on 4 vCPUs (AMD EPYC).", "r²SCAN single point, 10 runs (12 atoms): from 10 s (245 k-points, light settings) to 27 s (245 k-points, spin-polarised, light settings) on 4 vCPUs, summing to 3.0 min.", "r²SCAN single point, 2 runs (24 atoms, 120 k-points, spin-polarised, light settings): 26 to 38 s each on 16 vCPUs (AMD EPYC).", "r²SCAN relaxation (12 atoms, 245 k-points, 5 steps): 9 s on 16 vCPUs (AMD EPYC).", "r²SCAN single point with band energies (12 atoms, 245 k-points, bands at 95 k-points): 9 s on 16 vCPUs (AMD EPYC).", "r²SCAN single point with density of states (12 atoms, 108 k-points, 864-point k-mesh for the density of states): 23 s on 4 vCPUs (Intel Xeon).", "r²SCAN+SOC single point with density of states (12 atoms, 108 k-points, 864-point k-mesh for the density of states): 21 s on 16 vCPUs (AMD EPYC).", "Together these used 42 vCPU-minutes."]}}